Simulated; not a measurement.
{"formula": "BaTi4O9", "space_group": "Pmmn", "property": "doping limits", "method": {"name": "r²SCAN supercells of the charged native defects, at one k-point, corrected for their size, and set against HSE06's band edges, with the energies of some that come near setting a limit from a larger supercell of 224 atoms", "program": "VASP 6.6.1, with our DFT code for the band edges and the permittivity, and pydefect 0.10.1 for the correction", "known_error": "Where two crystals' limits differed by 0.75 eV or more, the one with the lower value had reached the higher measured carrier density in 26 of 26 p-type pairs, mostly against three oxides, and 36 of 47 n-type ones, and in wide gaps the limits can be too hopeful by 0.7 eV or more."}, "notes": ["The limits are from vacancies of Ba, Ti and O; interstitial Ba, Ti and O; the antisites O on Ba, O on Ti, Ba on O, Ti on O and Ti on Ba. Of the sites of O, only three were calculated. Net charges are in brackets, with any spin. With its electrons paired, each is taken at its usual charges, or, if it has none, at growing charges of both signs, up to one that is too great for it, and beyond 4 only as far as its ions' full charges lead. Unpaired electrons are tried where one of those states has a level for them. A listed state needn't be the defect's stable one anywhere in the gap, and at a high charge may include carriers that the host traps beside it. The supercell has 112 atoms, and its images lie 9.9 Å apart. There, at one mean-value k-point, away from Γ, VASP relaxed 119 defect structures with PBEsol, and then, with r²SCAN, each defect's best at each charge that it held. A relaxation stops, often at its first step in the second functional, once it is predicted to gain under 4 meV more in the first or 8 meV in the second, and that gain is counted. One that runs out of steps may have up to 50 meV left. The size correction (after Kumagai and Oba) uses a static permittivity of 37 to 57 by axis.", "A limit is the Fermi level at which the first of these native defects costs nothing, and says nothing of whether a dopant dissolves or is shallow.", "The remaining notes are on the crystal's structure and ground state.", "In a wide-gap oxide of Ti, V, Nb, Ta, Mo or W, the gap in r²SCAN is typically 0 to 15% below the measured edge of absorption, by our tests."], "caution": "Some of these results are doubtful; see the notes after them.", "structure": {"origin_choice": 2, "cell": {"a": 3.786, "b": 14.571, "c": 6.323}, "sites": [["Ba", "2a", 0.25, 0.25, 0.2118], ["Ti", "4e", 0.25, 0.538, 0.695], ["Ti", "4e", 0.25, 0.6284, 0.248], ["O", "2b", 0.25, 0.75, 0.1604], ["O", "4e", 0.25, 0.0104, 0.3485], ["O", "4e", 0.25, 0.0994, 0.7593], ["O", "4e", 0.25, 0.5956, 0.938], ["O", "4e", 0.25, 0.6511, 0.5431]], "relaxed_in": "r²SCAN", "starting_structure": "a calculated one from the Materials Project"}, "values": {"host_band_gap_eV": 4.43, "p_type_limit_above_valence_band_eV": null, "n_type_limit_below_conduction_band_eV": 0.42, "growth_for_these_limits": "the best for each doping"}, "ground_state": {"method": "r²SCAN", "program": "our DFT code", "energy_above_hull_meV_per_atom": 9, "magnetic_order": "none"}, "notes_on_the_results": {"notes": ["Aligned by the mean electrostatic potential, HSE06's valence-band top lies 0.67 eV below r²SCAN's, and its conduction-band bottom 0.55 eV above r²SCAN's, whose gap is 3.21 eV with the supercell's settings. HSE06 can make a gap this wide too narrow, and both limits too hopeful. In our tests the limits were up to 0.7 eV too hopeful in main-group oxides and nitrides, and the gaps fell shortest in salts, while those of titanates and a tantalate were about right. The chemical potentials are bounded by the crystal's competing phases, calculated in our DFT code with r²SCAN at 0 K, and by O₂ at 1000 K and 1 bar, with free energies from CODATA and the NIST-JANAF tables. Any lower form of its own formula is ignored. These energies put the crystal 9 meV per atom above its competing phases of other formulas, which is within the functional's error, so it is taken as level with them, which narrows the chemical potentials' range or fixes them.", "With r²SCAN, VASP also relaxed the defects that come within 0.2 eV of setting the n-type limit in a larger supercell, of 224 atoms whose images lie 14.7 Å apart, and corrected them likewise. That changed their energies by 0.00 eV for the Ba vacancy (2−). The results include those changes, while the structures and the other defects' energies are the first cell's. The first cell alone gave an n-type limit of 0.42 eV. In our tests, doubling the cell once more moved such defects' pinning levels by 0.03 eV on average, either way, and by 0.16 at most.", "p-type limit: not settled, since the atoms didn't settle around one form of Ti on O (6+), which might pin first. The structures that did settle put it at 1.68 eV or more, counted from the valence-band top into the gap. With the Fermi level at that value, interstitial Ti (4+) costs nothing. This is with chemical potentials, counted from the elements at 0 K, of −6.24 eV for Ba, −7.79 eV for Ti and −1.10 eV for O, in equilibrium with O₂ gas at 1000 K and 1 bar, solid Ba₂Ti₉O₂₀ from the Materials Project and solid Ba₄Ti₁₃O₃₀ from the Materials Project.", "In that growth, with the Fermi level at the valence-band top, the formation energies, in the order in which the donors would pin it, are −6.71 eV for interstitial Ti (4+), −3.05 eV for the O vacancy (2+), −2.61 eV for Ti on Ba (2+), −7.58 eV for Ti on O (6+), −3.55 eV for interstitial Ti (3+, spin 1/2), −5.10 eV for Ti on O (5+, spin 1/2), −2.99 eV for Ba on O (4+), −2.20 eV for Ti on O (4+), −0.57 eV for interstitial Ba (2+), 1.30 eV for O on Ti (5+, spin 3/2), 1.12 eV for Ti on O (3+, spin 1/2), 1.24 eV for Ba on O (3+, spin 1/2), 2.09 eV for O on Ti (4+, spin 1), 0.71 eV for the O vacancy (+, spin 1/2), 0.72 eV for Ti on Ba (+, spin 1/2), 3.02 eV for O on Ti (3+, spin 1/2), 2.93 eV for O on Ba (2+), 4.08 eV for Ba on O (2+), 4.67 eV for Ti on O (2+, spin 1), 4.73 eV for O on Ti (2+, spin 1), 3.55 eV for O on Ba (+, spin 1/2), 5.75 eV for O on Ti (+, spin 1/2) and 8.43 eV for Ti on O (+, spin 1/2). Interstitial Ti (4+) has 5 O at 1.83 to 1.97 Å.", "n-type limit: 0.42 eV, counted from the conduction-band bottom into the gap. With the Fermi level there, the Ba vacancy (2−) costs nothing. This is with chemical potentials, counted from the elements at 0 K, of −3.55 eV for Ba, −2.41 eV for Ti and −3.79 eV for O, in equilibrium with solid Ba₂Ti₉O₂₀ from the Materials Project, solid Ba₄Ti₁₃O₃₀ from the Materials Project and solid Ba₃Ti₂₀O₄₀ from the Materials Project.", "In that growth, with the Fermi level at the conduction-band bottom, the formation energies, in the order in which the acceptors would pin it, are −0.84 eV for the Ba vacancy (2−), 0.02 eV for the Ti vacancy (4−), 0.13 eV for interstitial O (2−), 0.58 eV for O on Ba (4−), 2.82 eV for the Ti vacancy (3−, spin 1/2), 3.13 eV for O on Ba (3−, spin 1/2), 4.77 eV for O on Ti (4−), 3.90 eV for O on Ba (2−), 6.40 eV for O on Ti (3−, spin 1/2), 2.52 eV for interstitial O (−, spin 1/2), 9.29 eV for O on Ti (2−), 6.89 eV for O on Ba (−, spin 1/2) and 11.42 eV for O on Ti (−, spin 1/2). Around the Ba vacancy (2−), its 10 nearest O (at first 2.84 to 3.09 Å away) move about 0.1 Å outwards.", "O on Ba (4+) and O on Ba (3+) are left out, since each doesn't hold that charge here, and takes electrons from the valence band or from distant atoms. O on Ti (6−), O on Ti (5−), Ba on O (2−), Ba on O (−), Ti on O (2−) and Ti on O (−) are left out, since each doesn't hold that charge here, and gives electrons to the conduction band or to distant atoms. Whether a defect holds a charge was tested only in PBEsol or r²SCAN, so a state that is left out might be held with the Fermi level between r²SCAN's band edge and HSE06's. The n-type limit lies beyond r²SCAN's own band edge, so such a state could pin the Fermi level sooner. One of the runs for O on Ba (4−) gave no usable energy, so a cheaper form may have been missed. A hole or an electron in a wide orbital that is made of a band's own states is taken to move with that band's edge from r²SCAN to HSE06. The formation energies above include that change, which is 0.55 eV for Ba on O (3+, spin 1/2)."]}, "run_times": {"this_property": ["Our DFT code, r²SCAN single point (28 atoms, 24 k-points): 21 s on 4 vCPUs (AMD EPYC).", "Our DFT code, HSE06 single point with band energies (28 atoms, 18 k-points, bands at 8 k-points): 3.5 min on 16 vCPUs (AMD EPYC).", "Our DFT code, r²SCAN single point with band energies (28 atoms, 64 k-points, bands at 4 k-points): 36 s on 4 vCPUs (AMD EPYC).", "Our DFT code, r²SCAN DFPT Γ-point phonons, permittivity and Born charges with their ground state (28 atoms, 24 k-points, further k-points of its own for the field's response): 1.8 min on 16 vCPUs (Intel Xeon).", "pydefect, finite-size charge corrections, 159 runs: 2 to 5 s each on 4 vCPUs, summing to 7.5 min.", "Its runs, timed or not, include those on the perfect crystal, and any on an element, but not those behind its hull of competing phases."]}}